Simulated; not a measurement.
{"formula": "CaV2O4", "space_group": "P2_1/c", "property": "magnetic ground state among collinear orders", "method": {"name": "r²SCAN+U (U = 1 eV on V)", "program": "dft", "known_error": "On oxides and halides with a U in our tests, it told rightly whether a magnet has a net moment or is an antiferromagnet in 158 of 184, missed measured ordered moments by 0.3 μB on average, and gave an order to 10 of 11 that really have none."}, "notes": ["The moments are spins alone, and a site's is that within a sphere whose radius is about 0.4 of its atom's shortest bond.", "A label such as V1 counts that element's sites, in the structure's order.", "In our tests on oxides, the gap in r²SCAN with a U missed measured ones by 0.5 eV on average, and was about as often too wide as too narrow.", "With a U, an order of the d orbitals can distort a crystal far more than it really does."], "caution": "Some of these results are doubtful; see the notes after them.", "values": {"magnetic_order": "antiferromagnetic", "kind_of_order_is_decided_in_this_method": true, "net_moment_μB_per_formula_unit": 0.0, "site_moments_μB": {"V1": [1.5, -1.5], "V2": [1.49, -1.49], "O1": [0.04, -0.04]}, "list_of_orders_from_another_structure_or_filling": [{"order": "spins opposed in all of the V1–V1 pairs at 3.06 Å, half at 3.11 Å, half of the V1–V2 pairs at 3.62 Å, none at 5.07 Å, all at 5.24 Å and all at 5.38 Å", "energy_meV_per_magnetic_atom": -25}, {"order": "spins opposed in all of the V1–V1 pairs at 3.06 Å, half at 3.11 Å, half of the V1–V2 pairs at 3.62 Å, all at 5.07 Å, none at 5.24 Å and none at 5.38 Å", "energy_meV_per_magnetic_atom": -24}, {"order": "spins opposed in all of the V1–V1 pairs at 3.06 Å, half at 3.11 Å, half of the V1–V2 pairs at 3.62 Å, none at 5.07 Å, all at 5.24 Å and none at 5.38 Å", "energy_meV_per_magnetic_atom": -24}, {"order": "the ground state's order (spins opposed in all of the V1–V1 pairs at 3.06 Å, half at 3.11 Å, half of the V1–V2 pairs at 3.62 Å, none at 5.07 Å, none at 5.24 Å and none at 5.38 Å)", "energy_meV_per_magnetic_atom": -24}, {"order": "parallel spins", "energy_meV_per_magnetic_atom": 0}]}, "structure": {"cell": {"a": 3.021, "b": 10.671, "c": 9.198, "beta": 90.84}, "sites": [["Ca", "4e", 0.2404, 0.154, 0.244], ["V", "4e", 0.2499, 0.1118, 0.5664], ["V", "4e", 0.2563, 0.6048, 0.581], ["O", "4e", 0.2225, 0.2188, 0.9782], ["O", "4e", 0.2484, 0.5725, 0.0819], ["O", "4e", 0.2583, 0.5253, 0.3835], ["O", "4e", 0.271, 0.6632, 0.7907]], "relaxed_in": "r²SCAN+U (U = 1 eV on V)", "starting_structure": "a measured one from the Crystallography Open Database"}, "measured": ["The measured magnetic order is antiferromagnetic, doubling the 10.7 Å and 3.0 Å axes, at 4.2 K, by neutron diffraction, on a polycrystal (quoted by Niazi et al., arXiv:0812.4540, 2008).", "The measured ordered moment of its V atoms is 1.06 μB, at 4.2 K, by neutron diffraction, on a polycrystal (quoted by Niazi et al., arXiv:0812.4540, 2008).", "A real order can be non-collinear, or repeat over a longer distance than any of the few arrangements that are calculated.", "An ordered moment that is measured by neutrons includes the orbital part, and in an antiferromagnet is lowered by zero-point fluctuations of the spins, while a calculated one is the spin within a sphere."], "ground_state": {"method": "r²SCAN+U", "program": "dft", "energy_above_hull_meV_per_atom": 0}, "notes_on_the_results": {"notes": ["By their coarse meshes of k-points, the list's energies can be several meV off.", "The runs in the list of orders had another structure, spin state or filling of the orbitals than the ground state, so their energies don't measure the coupling of its spins.", "The crystal's relaxation began in space group Pnma with 28 atoms in the primitive cell, and didn't keep that symmetry.", "Only estimates put some other structures of this formula higher, so one may still be lower. They rest partly on stored DFT results in the DFT code's r²SCAN+U, and partly on structures that a learned potential relaxed, and DFT didn't.", "Spins are opposed in all of the V1–V1 pairs at 3.02 Å and in all of the V2–V2 pairs at 3.02 Å. The spins form (100) layers 1.5 Å apart, two up and two down.", "This is the lowest state found from 53 collinear starts. The list's distances and energies, per V, are from rougher runs with fewer k-points, on the structure to which parallel spins first relaxed. With the two compared states relaxed and with the full k-points, this state lies 26 meV per V below parallel spins. The order that is lowest in the list ends 3.0 meV per V above this one. The list leaves out further states, from −24 up.", "Parallel spins gain 20 meV per V by a distortion that changes the crystal's symmetry, to which an opposed order led, and the comparison allows for that.", "The electrons with a U may settle in several states, and this is the lowest that a search found in this cell. The orbitals with a U have less symmetry than the starting structure, and the atoms were free to follow."]}}